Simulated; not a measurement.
{"formula": "MgAg6Ga5", "space_group": "C2/m", "property": "electric field gradients and quadrupole couplings", "method": {"name": "r²SCAN", "program": "dft", "known_error": "In our tests on 74 crystals, 83 quadrupole couplings of various elements lay typically 10% from the measured ones, and within 25% four times in five, though small ones can be far off."}, "notes": ["The gradients are for atoms at rest. Vzz is the tensor's principal value of largest size. A coupling is the size of eQVzz/h, for the isotope's tabulated quadrupole moment Q (Stone, IAEA, INDC(NDS)-0833, 2021). A site's number counts its element's sites in the structure's order."], "caution": "Some of these results are doubtful; see the notes after them.", "structure": {"cell": {"a": 9.278, "b": 8.794, "c": 5.144, "beta": 101.73}, "sites": [["Mg", "2a", 0, 0, 0], ["Ag", "4i", 0.2478, 0, 0.7401], ["Ag", "8j", 0.25, 0.168, 0.2462], ["Ga", "2d", 0, 0.5, 0.5], ["Ga", "4g", 0, 0.3384, 0], ["Ga", "4h", 0, 0.1734, 0.5]], "relaxed_in": "r²SCAN", "starting_structure": "a calculated one from the Alexandria database"}, "values": {"sites": {"Mg": {"Vzz_1e21_V_per_m2": -1.04, "asymmetry": 0.17, "isotope": "25Mg", "quadrupole_coupling_size_MHz": 5.02, "highest_NQR_line_MHz": 1.5}, "Ag1": {"Vzz_1e21_V_per_m2": 0.82, "asymmetry": 0.25}, "Ag2": {"Vzz_1e21_V_per_m2": -0.85, "asymmetry": 1.0}, "Ga1": {"Vzz_1e21_V_per_m2": -2.86, "asymmetry": 0.94, "Vzz_axis": "at 35° to its shortest bond (to Ag)", "isotope": "69Ga", "quadrupole_coupling_size_MHz": 11.8, "highest_NQR_line_MHz": 6.72}, "Ga2": {"Vzz_1e21_V_per_m2": 3.0, "asymmetry": 0.87, "Vzz_axis": "at 78° to its shortest bond (to Ag)", "isotope": "69Ga", "quadrupole_coupling_size_MHz": 12.4, "highest_NQR_line_MHz": 6.94}, "Ga3": {"Vzz_1e21_V_per_m2": -3.6, "asymmetry": 0.22, "Vzz_axis": "at 33° to its shortest bond (to Ag)", "isotope": "69Ga", "quadrupole_coupling_size_MHz": 14.9, "highest_NQR_line_MHz": 7.5}}}, "ground_state": {"method": "r²SCAN", "program": "dft", "energy_above_hull_meV_per_atom": 55, "magnetic_order": "none"}, "notes_on_the_results": {"notes": ["At Ga1, a coarser mesh of k-points changes the gradient by 14%.", "At Ga2, a coarser mesh of k-points changes the gradient by 15%.", "At Ga3, a coarser mesh of k-points changes the gradient by 8%.", "By Löwdin's projections, Ga1's p orbital along the axis of Vzz holds 0.94 electrons, and the two across it 0.68 each on average; Ga2's p orbital along the axis of Vzz holds 0.67 electrons, and the two across it 0.86 each on average; Ga3's p orbital along the axis of Vzz holds 0.97 electrons, and the two across it 0.78 each on average. These counts move charge from anions to cations, so they compare only between sites with like neighbours, and to about 0.03 electron. In our tests such counts followed large changes of a gradient, but not always those of about 10%.", "At Mg, Ag1 and Ag2, a coarser mesh of k-points may change the gradient by up to a quarter, or by 0.04 × 10²¹ V/m² where it is small.", "Where the asymmetry is near 1, Vzz's sign and axis say little."]}, "run_times": {"this_property": ["r²SCAN single point with electric field gradients, 2 runs (12 atoms): 15 s (500 k-points) and 33 s (1,008 k-points) on 16 vCPUs (AMD EPYC).", "r²SCAN single point (12 atoms, 480 k-points): 30 s on 16 vCPUs (AMD EPYC).", "Together these used 21 vCPU-minutes."]}}